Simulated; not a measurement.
{"formula": "Sc2TiO5", "space_group": "Pnma", "property": "electric field gradients and quadrupole couplings", "method": {"name": "r²SCAN", "program": "dft", "known_error": "In our tests on 74 crystals, 83 quadrupole couplings of various elements lay typically 10% from the measured ones, and within 25% four times in five, though small ones can be far off."}, "notes": ["The gradients are for atoms at rest. Vzz is the tensor's principal value of largest size. A coupling is the size of eQVzz/h, for the isotope's tabulated quadrupole moment Q (Stone, IAEA, INDC(NDS)-0833, 2021). A site's number counts its element's sites in the structure's order.", "The remaining notes are on the crystal's structure and ground state.", "In a wide-gap oxide of Ti, V, Nb, Ta, Mo or W, the gap in r²SCAN is typically 0 to 15% below the measured edge of absorption, by our tests."], "caution": "Some of these results are doubtful; see the notes after them.", "structure": {"cell": {"a": 7.02, "b": 3.515, "c": 14.432}, "sites": [["Sc", "4c", 0.0715, 0.25, 0.0968], ["Sc", "4c", 0.1484, 0.25, 0.7264], ["Ti", "4c", 0.1278, 0.25, 0.4285], ["O", "4c", 0.2879, 0.25, 0.3284], ["O", "4c", 0.353, 0.25, 0.5063], ["O", "4c", 0.3706, 0.25, 0.1486], ["O", "4c", 0.4232, 0.25, 0.6855], ["O", "4c", 0.4394, 0.25, 0.9461]], "relaxed_in": "r²SCAN", "starting_structure": "a calculated one from the Alexandria database"}, "values": {"sites": {"Sc1": {"Vzz_1e21_V_per_m2": 2.39, "asymmetry": 0.51, "Vzz_axis": "at 88° to its shortest bond (to O)", "isotope": "45Sc", "quadrupole_coupling_size_MHz": 12.7, "highest_NQR_line_MHz": 2.65}, "Sc2": {"Vzz_1e21_V_per_m2": 7.63, "asymmetry": 0.72, "Vzz_axis": "at 70° to its shortest bond (to O)", "isotope": "45Sc", "quadrupole_coupling_size_MHz": 40.6, "highest_NQR_line_MHz": 8.22}, "Ti": {"Vzz_1e21_V_per_m2": -6.26, "asymmetry": 0.57, "isotope": "49Ti", "quadrupole_coupling_size_MHz": 37.4, "highest_NQR_line_MHz": 7.75}, "O1": {"Vzz_1e21_V_per_m2": -0.76, "asymmetry": 0.87, "isotope": "17O", "quadrupole_coupling_size_MHz": 0.473, "highest_NQR_line_MHz": 0.128}, "O2": {"Vzz_1e21_V_per_m2": -1.2, "asymmetry": 0.23, "isotope": "17O", "quadrupole_coupling_size_MHz": 0.744, "highest_NQR_line_MHz": 0.221}, "O3": {"Vzz_1e21_V_per_m2": 2.57, "asymmetry": 0.16, "isotope": "17O", "quadrupole_coupling_size_MHz": 1.59, "highest_NQR_line_MHz": 0.474}, "O4": {"Vzz_1e21_V_per_m2": -2.1, "asymmetry": 0.26, "isotope": "17O", "quadrupole_coupling_size_MHz": 1.3, "highest_NQR_line_MHz": 0.384}, "O5": {"Vzz_1e21_V_per_m2": -1.97, "asymmetry": 0.23, "isotope": "17O", "quadrupole_coupling_size_MHz": 1.22, "highest_NQR_line_MHz": 0.362}}}, "ground_state": {"method": "r²SCAN", "program": "dft", "energy_above_hull_meV_per_atom": 32, "magnetic_order": "none"}, "notes_on_the_results": {"notes": ["Where the asymmetry is near 1, Vzz's sign and axis say little.", "The remaining notes are on the crystal's structure and ground state.", "The crystal lies 32 meV per atom above another structure of this formula, one from the Materials Project in space group Cmc2_1."]}, "run_times": {"this_property": ["r²SCAN single point with electric field gradients (32 atoms, 112 k-points): 14 s on 16 vCPUs (AMD EPYC)."]}}